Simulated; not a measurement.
{"formula": "NaAc3Mn2O9", "space_group": "P-3m1", "property": "effective masses", "method": {"name": "r²SCAN+U without spin–orbit coupling or phonons, as the bare bands' conductivity masses, averaged over each edge's carriers at 300 K", "program": "The DFT code and BoltzTraP2 26.3.1"}, "notes": ["A carrier's mass is the harmonic mean over directions.", "The distance to the next band is the least at one k-point, among the states within 0.1 eV of the edge.", "Spin–orbit coupling on its heavy atoms can change the masses markedly.", "The moments are held in their order, which a real crystal may have lost at 300 K. Another order, even of nearly the same energy, can halve or double a heavy mass.", "These masses can depend strongly on the U, and with the same U two codes differed by a quarter in one of our tests. Real carriers in such a crystal may hop as small polarons, which are left out.", "The remaining notes are on the crystal's structure and ground state.", "In our tests on oxides, the gap in r²SCAN with a U missed measured ones by 0.5 eV on average, and was about as often too wide as too narrow.", "r²SCAN+U can choose the wrong magnetic order, or give one to a crystal that really has none."], "caution": "Some of these results are doubtful; see the notes after them.", "values": {"electron_mass_mₑ": 1.2, "electron_masses_by_direction_mₑ": {"in the ab plane": 1.1, "along c": 1.4}, "electron_density_of_states_mass_mₑ": 1.8, "effective_density_of_conduction_states_at_300_K_per_cm3": 6.2e+19, "conduction_bottom_at": "K", "distance_to_the_next_conduction_band_of_its_spin_eV": 0.52, "hole_mass_mₑ": 3.8, "hole_masses_by_direction_mₑ": {"in the ab plane": 3.3, "along c": 5.4}, "hole_density_of_states_mass_mₑ": 5.8, "effective_density_of_valence_states_at_300_K_per_cm3": 3.5e+20, "valence_top_at": "Γ", "distance_to_the_next_valence_band_of_its_spin_eV": 0.0}, "structure": {"cell": {"a": 5.587, "c": 6.879}, "sites": [["Na", "1a", 0, 0, 0], ["Mn", "2d", "1/3", "2/3", 0.3348], ["Ac", "1b", 0, 0, 0.5], ["Ac", "2d", "1/3", "2/3", 0.8377], ["O", "3f", 0.5, 0, 0.5], ["O", "6i", 0.1782, 0.8218, 0.1838]], "relaxed_in": "r²SCAN+U (U = 1.7 eV on Mn)", "starting_structure": "a calculated one from the Alexandria database"}, "ground_state": {"method": "r²SCAN+U", "program": "dft", "energy_above_hull_meV_per_atom": 0, "magnetic_order": "antiferromagnetic"}, "notes_on_the_results": {"notes": ["Two bands of one spin meet at the valence top, to within 5 meV."], "on_the_method": {"known_error": "We have no test on magnets or on bands as narrow as its holes', whose masses depend strongly on the functional and the U, and whose real carriers often hop as small polarons."}}, "run_times": {"this_property": ["r²SCAN+U single point with band energies, 6 runs (15 atoms, 288 k-points, spin-polarised): from 24 s (bands at 40 k-points) to 2.1 min (bands at 257 k-points) on 16 vCPUs, summing to 8.0 min.", "BoltzTraP2, band interpolation and Boltzmann transport (15 atoms, 20 bands, 523 irreducible k-points): 33 s on 4 vCPUs (AMD EPYC).", "Together these used 2.2 vCPU-hours."]}}